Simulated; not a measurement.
{"formula": "Rb3YbV2O8", "space_group": "P-3m1", "property": "magnetic ground state among collinear orders", "method": {"name": "r²SCAN", "program": "dft", "known_error": "On compounds of Ce, Yb and the actinides in our tests, it told rightly whether a magnet has a net moment or is an antiferromagnet in 29 of 41, and gave moments to 30 of 43 that have no magnetic order. Its competing phases and elements may have used any of our builds. Put on one zero, their energies agreed within 0.13 meV per atom in nine of ten, but about one magnetic run in fifty ended in another state."}, "notes": ["The moments are spins alone, and a site's is that within a sphere whose radius is about 0.4 of its atom's shortest bond.", "The values with spin–orbit coupling rest on a further run, with no atom moved and the spins started along c. All the others leave it out.", "r²SCAN binds trivalent Yb too weakly, by about 0.6 eV for each Yb atom beyond its usual error, and divalent YbCl₂ by 0.4, in our tests against measurement. It also puts Yb's filled 4f levels too high, which narrows the gap of a compound of divalent Yb or closes it.", "Beside the open 4f shell of trivalent Ce, Eu or Yb, the gap in r²SCAN usually opens at the 4f levels, and was 4 to 8 times too narrow in our tests on five oxides.", "With spin–orbit coupling a gap in r²SCAN is usually too narrow, so it needn't be nearer the real one than the gap without."], "caution": "Some of these results are doubtful; see the notes after them.", "values": {"magnetic_order": "ferromagnetic", "kind_of_order_is_decided_in_this_method": false, "net_moment_μB_per_formula_unit": 1.0, "magnetisation_T": 0.048, "site_moments_μB": {"Yb": 0.94}, "with_spin_orbit": {"sizes_of_spin_moments_μB": {"Yb": 0.86}, "net_spin_moment_μB_per_formula_unit": 0.91}, "without_it_on_the_same_k_points": {"sizes_of_spin_moments_μB": {"Yb": 0.94}, "net_spin_moment_μB_per_formula_unit": 1.0}, "list_of_orders": [{"order": "spins opposed in none of the Yb–Yb pairs at 5.96 Å and all at 7.82 Å", "energy_meV_per_magnetic_atom": 0.0}, {"order": "parallel spins", "energy_meV_per_magnetic_atom": 0}, {"order": "spins opposed in 2/3 of the Yb–Yb pairs at 5.96 Å and all at 7.82 Å", "energy_meV_per_magnetic_atom": 0.1}, {"order": "spins opposed in 2/3 of the Yb–Yb pairs at 5.96 Å and none at 7.82 Å", "energy_meV_per_magnetic_atom": 0.1}]}, "structure": {"cell": {"a": 5.965, "c": 7.821}, "sites": [["Rb", "1a", 0, 0, 0], ["Rb", "2d", "1/3", "2/3", 0.2999], ["Yb", "1b", 0, 0, 0.5], ["V", "2d", "1/3", "2/3", 0.7397], ["O", "2d", "1/3", "2/3", 0.9505], ["O", "6i", 0.175, 0.825, 0.6652]], "relaxed_in": "r²SCAN", "starting_structure": "a calculated one from the Alexandria database"}, "ground_state": {"method": "r²SCAN", "program": "dft", "energy_above_hull_meV_per_atom": 0}, "notes_on_the_results": {"notes": ["By their coarse meshes of k-points, the list's energies can be several meV off.", "The lowest orders that were compared lie within 1 meV per magnetic atom of each other, so in this method the crystal would order only below about 10 K, if at all, unless other pairs of spins couple more strongly.", "The magnetic order is undecided, since the lowest states are too close to rank with confidence. One of them has opposed spins and no net moment, and the values are for another.", "This is the lowest state found from five collinear starts. The list's distances and energies, per Yb, are from rougher runs with fewer k-points, on the structure relaxed from parallel spins. With the full k-points, and relaxed only where that promised a gain, the best other state lies within 0.1 meV per Yb of it. In the rougher runs, an opposed order at +0.1 meV per Yb has a gap in r²SCAN that is 0.06 eV wider than parallel spins'. The list leaves out the state without moments, which lies at +715."]}}